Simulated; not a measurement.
{"formula": "Ba2TiO4", "space_group": "P2_1/c", "property": "point defect", "of": {"defect": "Sm on Ba's site", "site": ["Ba", "4e", 0.0251, -0.0011, 0.3007]}, "method": {"name": "r²SCAN supercell at one k-point, searched from several starting structures in PBEsol, relaxed in VASP, given its energies by single points in our DFT code, corrected for its size, and set against HSE06's band edges, with VASP's changes of energy in a larger supercell of 112 atoms, with the 4f electrons of Sm held in the core, as many as Sm³⁺ has", "program": "VASP 6.6.1 for the supercells' structures, with our DFT code for their energies, our DFT code for the band edges and the permittivity, and pydefect 0.10.1 for the correction", "known_error": "This sort of defect wasn't checked systematically, but donors' levels deeper than 0.1 eV were 0.4 eV from measured ones on average, and anion vacancies' 0.6 eV; any level at which the 4f shell of Sm gains or loses an electron is missing, and so is any charge that needs one; formation energies were 0.5 eV off for Schottky and Frenkel pairs, nearly all in halides, and a like calculation of neutral oxygen vacancies was 0.8 eV off; those tests had no larger supercell. All those tests but the oxygen vacancies' had VASP's energies for the supercells, and not our DFT code's. The cells weren't relaxed again in our DFT code, which would usually change the energies only slightly. A capture's relaxation and emission peak are more sensitive to that."}, "notes": ["Only the nearest neighbours are listed, so longer bonds may be left out. An element's sites are numbered in the order in which the structure lists them. In such a compound of Ti, HSE06's gap may be too wide as well as too narrow, and the levels' depths err with it. The edges' error also passes into the formation energies of charged states, and of those with a shallow or localised carrier.", "The remaining notes are on the crystal's structure and ground state.", "In a wide-gap oxide of Ti, V, Nb, Ta, Mo or W, the gap in r²SCAN is typically 0 to 15% below the measured edge of absorption, by our tests."], "caution": "Some of these results are doubtful; see the notes after them.", "values": {"host_band_gap_eV": 5.74, "stable_charges": null, "transition_levels": [{"charges": "+1/0", "above_valence_band_eV": 4.56, "below_conduction_band_eV": 1.18, "kind": "electron localised at the defect"}, {"charges": "0/-1", "above_valence_band_eV": null, "below_conduction_band_eV": null}, {"charges": "-1/-2", "above_valence_band_eV": null, "below_conduction_band_eV": null}], "formation_energy_with_fermi_level_at_valence_band_top_eV": {"+1": -3.48, "0": 1.08, "-1": null, "-2": 11.96, "-3": 18.15}, "formation_energy_with_fermi_level_in_mid_gap_eV": -0.61, "growth_for_these_energies": {"favours_the_defect": "most", "chemical_potentials_from_elements_at_0_K_eV": {"Sm": -1.21, "Ba": -0.55}, "in_equilibrium_with": ["solid Sm₂O₃ from the Materials Project", "solid Ti₂O from the Materials Project", "solid BaTiO₃ from the Materials Project"]}, "unpaired_electrons_outside_4f_shells": {"+1": 0, "0": 1, "-1": 0, "-2": 1}, "capture_of_a_carrier": {"charge_before": 0, "captures": "hole", "zero_phonon_line_eV": 4.56, "relaxation_energy_eV": 1.32, "mean_phonon_energy_meV": 58, "huang_rhys_factor": 22.9, "classical_barrier_to_nonradiative_capture_eV": 1.99, "emission_peak_if_radiative_eV": 3.24, "emission_width_at_300_K_eV": 0.72}}, "structure": {"cell": {"a": 6.148, "b": 7.682, "c": 11.873, "beta": 117.45}, "sites": [["Ba", "4e", 0.0251, -0.0011, 0.3007], ["Ba", "4e", 0.3069, 0.1594, 0.0743], ["Ti", "4e", 0.3434, 0.72, 0.0828], ["O", "4e", 0.1424, 0.6755, 0.6375], ["O", "4e", 0.2591, 0.6813, 0.4281], ["O", "4e", 0.2791, 0.0091, 0.5655], ["O", "4e", 0.3336, 0.2397, 0.8116]], "relaxed_in": "r²SCAN", "starting_structure": "a measured one from the Crystallography Open Database"}, "ground_state": {"method": "r²SCAN", "program": "our DFT code", "energy_above_hull_meV_per_atom": 0, "magnetic_order": "none"}, "notes_on_the_results": {"notes": ["Charges from +1 to −3 were calculated, in a supercell of 56 atoms whose images lie 9.8 Å apart. There, at one mean-value k-point, away from Γ, VASP relaxed 87 defect structures with PBEsol, and then, with r²SCAN, the best at each charge that the defect held. A relaxation stops, often at its first step in the second functional, once it is predicted to gain under 4 meV more in the first or 8 meV in the second, and that gain is counted. One that runs out of steps may have up to 50 meV left. The size correction (after Kumagai and Oba) uses a static permittivity of 13.0 to 16.5 by axis. Each of two sites of Ba had its own search through the charges. The numbers here are for the site Ba1, on which the defect costs least in r²SCAN, to within 0.05 eV, at a charge of 0.", "Aligned by the mean electrostatic potential, HSE06's valence-band top lies 0.70 eV below r²SCAN's, and its conduction-band bottom 0.29 eV above r²SCAN's, whose gap is 4.75 eV with the supercell's settings. Unless it is said below, a deep level stays put while those edges move, so its depth changes by that edge's shift.", "The formation energies and levels are from single points in our DFT code with r²SCAN, at the same k-point, on the structures that VASP relaxed: the perfect cell's and the defect's at charges of +1, 0, −1, −2 and −3, and also as the trapped electron distorts it. The elements' energies are our DFT code's too, as the chemical potentials are. The structures, the spins, the orbitals that decide which states count, the changes in the larger supercell and the relaxation that follows a capture are VASP's. So are r²SCAN's own gap and band edges above, and the energy by which the perfect crystal traps a carrier, which therefore compares only roughly with the energies here. Any other structure's energy is VASP's, plus the two codes' difference at the nearest of those charges. Our DFT code holds the 4f electrons of Sm in the core too, with an f projector that was set by agreement with VASP.", "With r²SCAN, VASP also relaxed the states that are stable or nearly so in a larger supercell, of 112 atoms whose images lie 13.1 Å apart, and corrected them likewise. That changed their energies by +0.04 eV at +1, +0.11 eV at 0 with the electron trapped, +0.01 eV at 0 with the electron trapped in another way, +0.06 eV at −1 and −0.02 eV at −2. The results include those changes, while the structures, the relaxation that follows a capture and any other state's energy are the first cell's. Counting from the valence-band top, the first cell alone gave (+1/0) at 4.58 eV; (0/−2) unsettled at 5.46 eV.", "At the level (+1/0) the electron is localised on a single Ti (one with 4 O neighbours). Its energy is taken from the orbital that it fills, in the distorted cell with that orbital empty, since r²SCAN would spread it out, and moves with the conduction-band bottom from r²SCAN to HSE06. The charges' crossing (+1/−2) lies 5.14 eV above the valence-band top.", "At a charge of +1, it has 6 O at 2.35 to 2.44 Å, where Ba had 8 O at 2.70 to 2.96 Å (of which 2 O are now 3.23 to 3.83 Å away), and lies 0.3 Å off the site, and 4 O atoms have moved 0.6 to 0.7 Å off their sites. At a charge of −2, with one unpaired electron and 44% of the atoms' spin on one Ti, it has 6 O at 2.30 to 2.54 Å, where Ba had 8 O at 2.70 to 2.96 Å (of which 2 O are now 3.17 to 4.31 Å away), and lies 0.3 Å off the site, and 2 O atoms have moved 1.3 to 1.5 Å off their sites. At a charge of 0 the defect has the localised electron. 79% of its orbital is on one Ti. The Ti's 4 bonds to O, of 1.80 to 1.84 Å, lengthen by between 0.06 and 0.11 Å.", "At a charge of −1 it or the atoms near it can rearrange, but the best such structure that was found misses being stable by 0.34 eV where it comes nearest: it has 7 O at 2.32 to 2.58 Å, where Ba had 8 O at 2.70 to 2.96 Å (of which 1 O is now 4.17 Å away), and lies 0.4 Å off the site, and one O atom has moved 1.5 Å off its site.", "At a charge of 0 the defect can capture a hole from the valence-band top, which frees 4.56 eV. The atoms then move, by 5.1 amu^½ Å in mass-weighted distance, and give 1.32 eV to phonons, so the emission peaks at 3.24 eV. Of that relaxation, 0.35 eV is the correction for the cell's size, mostly for the ions' polarisation beyond it. The motion and its forces are only those within the cell. By the forces that set off that motion, the phonons' mean energy is 58 meV, and so the Huang–Rhys factor is 23. That makes the band 0.65 eV wide at half its height in the cold, and 0.72 eV at 300 K. The two states' parabolas cross 2.0 eV up, which is the classical barrier to capture without light. Any error in HSE06's gap passes into these energies. Stiff modes rule the phonons' mean energy, so the Huang–Rhys factor is a lower bound. This isn't the light of a transition within Sm's own d or f shells, which wasn't calculated. The hole is taken from its band's edge, though by this method it first traps itself in this crystal, by 0.72 eV, which would lower the zero-phonon line by as much. In our tests in GaN, this method's emission peaks were 0.15 to 0.9 eV too low.", "At a charge of −3 at least one starting structure didn't settle, or rearranged the whole cell, and is left out. The 4f electrons of Sm are held in the core, so any band edge, level or trapping that they would bring is left out.", "The levels on the other site are only for information, and are from r²SCAN's energies in the first supercell, counted from HSE06's valence-band top. On Ba2 it costs 0.36 eV more in mid-gap, and has (+1/0) at 4.47 eV, though that isn't settled. On Ba2 the levels aren't settled, since at a charge of −3 the whole cell rearranged. Started from the same rearrangement, the perfect supercell gains nothing that matters in PBEsol, so the rearrangement is the defect's own, and reaches too far for this cell. So a lower state on another site may have been missed.", "The closed shell at a charge of −1 came out unstable beside a stable open one, from whose structure it wasn't started. So a lower form or spin of it may have been missed, and its energy and levels aren't settled. By this method an electron also traps itself in the perfect crystal, by 0.67 eV, so no more than the rest of its depth binds it to the defect.", "These numbers aren't settled, and are only for information. The charges that came out stable are +1, 0 and −2. With the Fermi level at the valence-band top, the formation energy came out at 6.86 eV at a charge of −1. Counted from the valence-band top, the runs put the level (0/−2) at 5.44 eV.", "O₂ is taken as no richer than at 1000 K and 1 bar, and all else is at 0 K. With the Fermi level less than 3.48 eV above the valence-band top its energy is below zero, so it would form until it had pushed the Fermi level back."]}, "run_times": {"this_property": ["Our DFT code, r²SCAN single point, 2 runs: 14 s (28 atoms, 24 k-points) and 29 s (56 atoms, 1 k-point) on 4 vCPUs.", "Our DFT code, r²SCAN single point, 6 runs (56 atoms, 1 k-point): from 41 s (charged cell) to 2.0 min (spin-polarised, charged cell) on 16 vCPUs (Intel Xeon), summing to 6.5 min.", "Our DFT code, HSE06 single point with band energies (28 atoms, 12 k-points, bands at 7 k-points): 4.8 min on 16 vCPUs (AMD EPYC).", "Our DFT code, r²SCAN single point with band energies (28 atoms, 40 k-points, bands at 4 k-points): 10 s on 16 vCPUs (AMD EPYC).", "Our DFT code, r²SCAN DFPT Γ-point phonons, permittivity and Born charges with their ground state (28 atoms, 24 k-points, further k-points of its own for the field's response): 1.8 min on 16 vCPUs (AMD EPYC).", "pydefect, finite-size charge corrections, 113 runs: 2 to 4 s each on 4 vCPUs, summing to 4.1 min.", "Our DFT code, r²SCAN single point with band energies (28 atoms, 40 k-points, bands at 12 k-points): 30 s on 4 vCPUs (Intel Xeon).", "Its runs, timed or not, include those on the perfect crystal, and any on an element, but not those behind its hull of competing phases."]}}